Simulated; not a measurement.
{"formula": "HfNi4Ga3", "space_group": "P4/mmm", "property": "electric field gradients and quadrupole couplings", "method": {"name": "r²SCAN", "program": "our DFT code", "known_error": "In our tests on 74 crystals, 83 quadrupole couplings of various elements lay typically 10% from the measured ones, and within 25% four times in five, though small ones can be far off."}, "notes": ["The gradients are for atoms at rest. Vzz is the tensor's principal value of largest size. A coupling is the size of eQVzz/h, for the isotope's tabulated quadrupole moment Q (Stone, IAEA, INDC(NDS)-0833, 2021). A site's number counts its element's sites in the structure's order.", "Spin–orbit coupling is left out, which can move the gradients at and beside Hf. In our tests it moved some heavy elements' by next to nothing, and Bi's in Bi₂Se₃ by over half.", "The gradient at Ni is less sure than the known error says. In our repeats of gradients over 0.3 × 10²¹ V/m² that passed our other checks, our DFT code's and VASP's sizes differed by over a quarter at 17 of 48 sites of Ni and 12 of 44 of Ir, against 4% of all others."], "caution": "Some of these results are doubtful; see the notes after them.", "values": {"sites": {"Hf": {"Vzz_1e21_V_per_m2": -5.34, "asymmetry": 0.0, "isotope": "177Hf", "quadrupole_coupling_size_MHz": 435, "highest_NQR_line_MHz": 93.2}, "Ni": {"Vzz_1e21_V_per_m2": 0.87, "asymmetry": 0.62, "isotope": "61Ni", "quadrupole_coupling_size_MHz": 3.41, "highest_NQR_line_MHz": 1.81}, "Ga1": {"Vzz_1e21_V_per_m2": -6.49, "asymmetry": 0.0, "Vzz_axis": "along c", "isotope": "69Ga", "quadrupole_coupling_size_MHz": 26.8, "highest_NQR_line_MHz": 13.4}, "Ga2": {"Vzz_1e21_V_per_m2": 5.95, "asymmetry": 0.0, "Vzz_axis": "along c", "isotope": "69Ga", "quadrupole_coupling_size_MHz": 24.6, "highest_NQR_line_MHz": 12.3}, "Ga3": {"Vzz_1e21_V_per_m2": 2.06, "asymmetry": 0.0, "Vzz_axis": "along c", "isotope": "69Ga", "quadrupole_coupling_size_MHz": 8.52, "highest_NQR_line_MHz": 4.26}}}, "structure": {"cell": {"a": 4.154, "c": 5.973}, "sites": [["Hf", "1a", 0, 0, 0], ["Ni", "4i", 0, 0.5, 0.2673], ["Ga", "1b", 0, 0, 0.5], ["Ga", "1c", 0.5, 0.5, 0], ["Ga", "1d", 0.5, 0.5, 0.5]], "relaxed_in": "r²SCAN", "starting_structure": "a calculated one from the Alexandria database"}, "ground_state": {"method": "r²SCAN", "program": "our DFT code", "energy_above_hull_meV_per_atom": 77, "magnetic_order": "none"}, "notes_on_the_results": {"notes": ["By Löwdin's projections, Ga1's p orbital along the axis of Vzz holds 1.05 electrons, and the two across it 0.82 each on average; Ga2's p orbital along the axis of Vzz holds 0.76 electrons, and the two across it 0.95 each on average; Ga3's p orbital along the axis of Vzz holds 0.78 electrons, and the two across it 0.82 each on average. These counts move charge from anions to cations, so they compare only between sites with like neighbours, and to about 0.03 electron. In our tests such counts followed large changes of a gradient, but not always those of about 10%.", "At Hf and Ni, a coarser mesh of k-points may change the gradient by up to a quarter, or by 0.04 × 10²¹ V/m² where it is small."]}, "run_times": {"this_property": ["Our DFT code, r²SCAN single point with electric field gradients (8 atoms, 3,872 k-points): 14 s on 16 vCPUs (AMD EPYC).", "Our DFT code, r²SCAN single point with electric field gradients (8 atoms, 1,792 k-points): 37 s on 4 vCPUs (AMD EPYC).", "Our DFT code, r²SCAN single point (8 atoms, 864 k-points): 28 s on 4 vCPUs (AMD EPYC).", "Together these used 8.1 vCPU-minutes."]}}